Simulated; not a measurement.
{"material": "amorphous SiO₂/largely crystalline HfO₂ with an oxide layer of 75% Sr and 25% Sn", "family": "dipole layers between amorphous silica and largely crystalline hafnia", "design": {"dopant": "Sr", "codopant": "Sn", "share": 25}, "added_cations_1e14_per_cm2": {"Sn": 1.81, "Sr": 5.44}, "method": "Learned potentials made this structure. NEP89 quenched the two films, and PET-MAD relaxed them, and then, with every mass set to 25 u, melted the middle of the stack at 5000 K, held it at 3200 K for 4.5 ps, cooled it to 1400 K in 9 ps and then to 100 K, and relaxed it. r²SCAN at 500 eV (PAW, Γ point, dipole correction) then relaxed it for up to 12 steps, towards 0.12 eV/Å. Atoms tagged 0 stayed where the potentials put them, and those tagged 2 moved as one body. The undoped stacks' and crystalline oxides' values were calculated beforehand in the DFT code, with the same PAW files. A threshold shift is the vacuum step of a blank, which is the same stack with a layer of HfO₂, less this stack's.", "check_against_measurements": "This method missed its check: for six elements, differences between mean shifts were 0.32 V off, where 0.25 was allowed and predicting no change gives 0.44. That supports a large change's direction, and not its size. The other quantities are unchecked. No measured shift was compared for Sn. Measured with Sr alone, in other stacks: the most negative of five caps of unknown dose (Kirsch et al., Applied Physics Letters, 2008), whose shifts were 0.25 to 0.6 V in size (Sivasubramani et al., VLSI Symposium 2007).", "limits": "There is no silicon channel, gate metal or fixed charge, and the layer was put at the interface by hand. The potentials have no explicit long-range electrostatics. PET-MAD's energies favour large dipoles more than r²SCAN's do, so it probably exaggerates differences between layers. The slab's free faces can set its gap. The melt's height is fixed by an assumed volume for each oxide, which the added thickness mostly repeats.", "note": "This is one small glass. Its step scatters from glass to glass by 0.6 to 1.2 V, depending on the layer, so only the mean of many is a prediction. A state's shares are as the DFT code divides it among the atoms, and another division would give other shares.", "zero_of_the_shifts": "The blank only adds HfO₂ to HfO₂, which should shift nothing, yet its vacuum step lies 0.26 ± 0.05 V from that of the stack with no layer, for an unknown cause. So the zero of these shifts is unsure by about that much, and those from the blank were mostly more negative than the measured ones.", "threshold_shift_of_all_cells_V": {"mean": -0.89, "standard_error": 0.088, "cells": 121, "mean_from_the_stack_with_no_layer": -0.623}, "r2SCAN": {"vacuum_step_hafnia_less_silica_eV": -0.881, "slab_gap_eV": 3.407, "highest_filled_state_shares": {"O": 0.94, "Si": 0.0, "Hf": 0.05, "Sr": 0.01, "Sn": 0.0}, "lowest_empty_state_shares": {"O": 0.59, "Si": 0.04, "Hf": 0.05, "Sr": 0.02, "Sn": 0.29}, "threshold_shift_V": -0.896, "largest_force_left_eV_per_angstrom": 0.115, "dopants": {"Sn": {"effective_coordination_number": 4.76, "oxygen_bond_angstrom": 2.007, "share_of_its_oxygens_on_Si": 0.7, "share_of_its_oxygens_on_Hf": 0.4}, "Sr": {"effective_coordination_number": 5.74, "oxygen_bond_angstrom": 2.489, "share_of_its_oxygens_on_Si": 0.53, "share_of_its_oxygens_on_Hf": 0.72}}, "Si_O_Si_bridges": 37, "oxygens_on_one_Si": 22, "O_O_bonds": 0}, "structure_from_the_learned_potentials": {"cell_angstrom": [10.5, 10.5, 29.0], "elements": "O O Si O Si Si Si O O O O Si O O O O O O O Si O Si O Si O Si Si O O Si O Si O O O O O Si O O Si O Si Si O O Si O O O O Si Si O O O Si O Si O O O O O O O O Si O Si Si O O O O O Hf O O Hf Hf Hf O O Hf O O O O O Hf O O Hf Hf Hf Hf O O O O O Hf O Hf O O O Hf O O O O O O O Hf Hf Hf Hf Hf O Hf Hf O O O O O O Hf O O Hf O O O Hf O O Hf O O O O Sr Sn Sr O O O Sn Sr O O O Sr Sr O Sr O O", "tags": "101011100100100101101010100100100100001110111010000001001110011101100010112121111111211222211212121111211221211222221111112121111111211112211111111111111111111111", "positions_angstrom": [[3.517, 1.147, 9.849], [4.858, 1.587, 7.535], [4.888, 6.768, 9.452], [4.294, 5.002, 6.613], [0.904, 3.049, 11.154], [2.471, 0.492, 10.95], [0.484, 3.906, 16.298], [9.667, 4.363, 6.017], [8.791, 8.791, 8.161], [3.303, 0.498, 12.363], [9.619, 6.216, 7.681], [8.195, 3.984, 6.638], [3.952, 5.808, 10.423], [8.882, 0.385, 5.066], [7.023, 5.058, 6.282], [1.155, 1.427, 11.23], [2.601, 3.229, 5.801], [2.001, 9.498, 10.779], [7.978, 3.052, 10.87], [2.325, 1.642, 5.902], [10.095, 3.27, 15.077], [7.65, 1.052, 5.912], [9.821, 0.26, 16.054], [9.894, 7.629, 8.417], [2.822, 5.81, 12.827], [5.708, 5.776, 6.87], [1.197, 8.036, 6.141], [8.62, 9.695, 13.927], [0.794, 8.129, 7.739], [0.125, 5.529, 6.587], [1.323, 5.887, 10.6], [8.999, 10.402, 8.166], [2.305, 1.253, 7.505], [8.03, 4.44, 13.283], [0.942, 1.291, 5.159], [7.701, 0.554, 7.464], [5.988, 5.991, 8.457], [3.509, 1.893, 8.412], [7.895, 8.766, 11.661], [5.464, 7.922, 10.373], [10.278, 6.264, 10.946], [0.524, 9.231, 5.289], [2.667, 5.275, 11.308], [2.912, 0.752, 13.916], [10.471, 3.186, 9.807], [8.339, 3.732, 8.235], [8.949, 3.79, 9.767], [3.242, 3.494, 8.421], [4.696, 9.592, 6.978], [5.389, 7.23, 6.208], [7.774, 2.646, 5.859], [4.857, 0.524, 6.277], [4.173, 8.086, 6.886], [7.116, 7.756, 14.309], [3.883, 7.493, 8.379], [3.593, 0.827, 5.293], [7.558, 3.112, 12.462], [1.634, 3.12, 17.188], [7.335, 8.912, 13.132], [1.544, 5.079, 7.247], [6.196, 0.616, 5.378], [1.782, 10.39, 17.112], [5.891, 3.133, 12.44], [9.131, 5.304, 10.313], [0.556, 6.672, 5.52], [8.957, 0.304, 9.699], [10.059, 7.619, 10.037], [10.387, 0.167, 5.646], [2.803, 8.039, 6.025], [2.924, 4.26, 7.016], [0.811, 10.108, 15.836], [10.269, 0.291, 7.256], [3.513, 4.748, 19.24], [8.672, 1.191, 21.164], [6.36, 4.663, 22.11], [8.21, 8.314, 17.317], [2.085, 6.41, 23.087], [5.256, 6.337, 20.616], [4.533, 4.838, 14.87], [2.014, 6.266, 19.198], [4.947, 6.359, 18.05], [6.696, 2.848, 17.829], [7.757, 9.759, 19.487], [8.743, 8.128, 21.153], [9.77, 1.161, 22.865], [7.938, 3.21, 19.367], [0.925, 1.4, 19.598], [6.358, 1.163, 22.118], [8.556, 2.911, 23.212], [3.414, 8.161, 23.049], [7.248, 6.416, 21.492], [4.619, 9.527, 16.989], [1.217, 5.103, 15.324], [2.085, 9.907, 23.091], [4.316, 8.177, 21.077], [7.248, 2.912, 21.493], [2.073, 2.929, 19.255], [8.554, 6.405, 23.208], [5.486, 7.121, 16.318], [1.453, 0.236, 14.42], [2.806, 9.984, 21.177], [6.94, 10.091, 15.904], [9.772, 4.662, 22.852], [8.224, 2.194, 16.839], [8.134, 1.07, 15.191], [3.41, 1.159, 23.038], [0.333, 2.903, 22.149], [5.265, 9.938, 20.673], [7.248, 9.913, 21.495], [8.766, 4.651, 21.174], [2.781, 6.336, 21.177], [8.554, 9.907, 23.218], [0.332, 6.409, 22.151], [0.332, 9.907, 22.16], [6.358, 8.163, 22.119], [1.045, 4.656, 23.925], [4.357, 4.62, 21.235], [4.36, 1.178, 21.189], [8.966, 8.238, 15.459], [9.392, 4.898, 19.222], [3.02, 6.07, 15.102], [0.454, 8.548, 15.568], [9.77, 8.161, 22.861], [9.096, 8.122, 19.138], [3.412, 4.663, 23.037], [2.846, 8.139, 19.388], [6.056, 4.747, 17.621], [5.992, 1.075, 18.254], [9.21, 6.313, 15.142], [3.578, 7.848, 14.479], [5.192, 8.877, 15.166], [3.4, 1.24, 19.218], [1.045, 1.161, 23.934], [6.364, 9.59, 17.928], [7.961, 6.344, 19.486], [2.985, 6.298, 17.246], [2.893, 2.94, 21.208], [2.084, 2.908, 23.085], [1.044, 8.156, 23.932], [5.618, 8.013, 18.931], [1.934, 10.106, 19.212], [0.856, 4.479, 19.73], [6.038, 2.457, 15.594], [5.36, 2.918, 20.552], [10.129, 6.521, 12.525], [10.079, 9.778, 11.573], [4.893, 3.064, 14.11], [3.705, 8.2, 12.07], [4.069, 0.077, 14.754], [2.431, 3.664, 11.133], [5.827, 9.514, 13.142], [9.965, 4.934, 13.823], [3.86, 1.256, 16.823], [9.873, 4.427, 17.367], [0.043, 6.688, 18.882], [3.063, 2.355, 14.243], [6.947, 5.458, 15.348], [9.311, 1.06, 18.774], [0.129, 3.688, 12.384], [6.602, 10.0, 10.145], [0.091, 9.415, 19.118], [7.991, 1.792, 13.305]]}, "structure_after_r2SCAN": {"cell_angstrom": [10.5, 10.5, 29.0], "elements": "O O Si O Si Si Si O O O O Si O O O O O O O Si O Si O Si O Si Si O O Si O Si O O O O O Si O O Si O Si Si O O Si O O O O Si Si O O O Si O Si O O O O O O O O Si O Si Si O O O O O Hf O O Hf Hf Hf O O Hf O O O O O Hf O O Hf Hf Hf Hf O O O O O Hf O Hf O O O Hf O O O O O O O Hf Hf Hf Hf Hf O Hf Hf O O O O O O Hf O O Hf O O O Hf O O Hf O O O O Sr Sn Sr O O O Sn Sr O O O Sr Sr O Sr O O", "tags": "101011100100100101101010100100100100001110111010000001001110011101100010112121111111211222211212121111211221211222221111112121111111211112211111111111111111111111", "positions_angstrom": [[3.614, 1.147, 9.824], [4.858, 1.587, 7.535], [4.933, 6.805, 9.427], [4.294, 5.002, 6.613], [1.027, 3.035, 11.032], [2.552, 0.441, 10.843], [0.992, 3.838, 16.125], [9.667, 4.363, 6.017], [8.791, 8.791, 8.161], [3.449, 0.281, 12.203], [9.619, 6.216, 7.681], [8.195, 3.984, 6.638], [4.006, 5.844, 10.394], [8.882, 0.385, 5.066], [7.023, 5.058, 6.282], [1.294, 1.423, 11.172], [2.601, 3.229, 5.801], [2.006, 9.494, 10.561], [8.107, 2.974, 10.81], [2.325, 1.642, 5.902], [10.621, 3.115, 14.936], [7.65, 1.052, 5.912], [10.278, 0.252, 16.01], [9.894, 7.629, 8.417], [2.781, 5.946, 12.708], [5.708, 5.776, 6.87], [1.197, 8.036, 6.141], [9.041, 9.528, 13.81], [0.794, 8.129, 7.739], [0.125, 5.529, 6.587], [1.349, 5.856, 10.492], [8.999, 10.402, 8.166], [2.305, 1.253, 7.505], [8.266, 4.249, 13.288], [0.942, 1.291, 5.159], [7.701, 0.554, 7.464], [5.988, 5.991, 8.457], [3.509, 1.893, 8.412], [8.121, 8.639, 11.574], [5.509, 7.981, 10.321], [10.324, 6.234, 10.916], [0.524, 9.231, 5.289], [2.698, 5.308, 11.236], [3.17, 0.724, 13.737], [10.578, 3.166, 9.692], [8.339, 3.732, 8.235], [9.039, 3.753, 9.721], [3.242, 3.494, 8.421], [4.696, 9.592, 6.978], [5.389, 7.23, 6.208], [7.774, 2.646, 5.859], [4.857, 0.524, 6.277], [4.173, 8.086, 6.886], [7.384, 7.745, 14.257], [3.883, 7.493, 8.379], [3.593, 0.827, 5.293], [7.791, 2.959, 12.417], [2.21, 3.107, 16.968], [7.657, 8.851, 13.06], [1.544, 5.079, 7.247], [6.196, 0.616, 5.378], [2.216, 10.291, 16.96], [6.14, 2.877, 12.46], [9.19, 5.258, 10.298], [0.556, 6.672, 5.52], [8.977, 0.327, 9.691], [10.099, 7.596, 10.026], [10.387, 0.167, 5.646], [2.803, 8.039, 6.025], [2.924, 4.26, 7.016], [1.203, 9.989, 15.738], [10.269, 0.291, 7.256], [3.925, 4.885, 19.027], [9.077, 1.29, 20.915], [6.763, 4.762, 21.869], [8.576, 8.351, 17.054], [2.488, 6.508, 22.846], [5.665, 6.471, 20.372], [4.672, 4.984, 14.333], [2.332, 6.373, 18.995], [5.216, 6.418, 17.853], [6.972, 2.973, 17.556], [8.157, 9.866, 19.227], [9.14, 8.244, 20.914], [10.174, 1.259, 22.624], [8.294, 3.303, 19.09], [1.293, 1.489, 19.363], [6.762, 1.261, 21.876], [8.96, 3.009, 22.97], [3.818, 8.26, 22.807], [7.651, 6.514, 21.251], [4.995, 9.576, 16.762], [1.563, 5.115, 15.188], [2.489, 10.005, 22.849], [4.698, 8.268, 20.902], [7.652, 3.01, 21.251], [2.455, 3.01, 19.076], [8.958, 6.503, 22.966], [5.308, 7.007, 15.906], [1.791, 0.094, 14.309], [3.226, 10.062, 20.967], [7.274, 10.234, 15.698], [10.175, 4.76, 22.611], [8.408, 2.276, 16.45], [8.688, 0.963, 15.005], [3.814, 1.257, 22.797], [0.737, 3.001, 21.907], [5.676, 10.007, 20.4], [7.652, 10.011, 21.254], [9.179, 4.703, 20.928], [3.2, 6.441, 20.971], [8.957, 10.005, 22.977], [0.736, 6.507, 21.91], [0.736, 10.005, 21.919], [6.761, 8.261, 21.878], [1.449, 4.754, 23.684], [4.767, 4.736, 21.006], [4.774, 1.267, 20.949], [9.352, 8.001, 15.282], [9.784, 4.947, 18.986], [3.33, 6.282, 14.987], [0.8, 8.435, 15.481], [10.174, 8.26, 22.619], [9.451, 8.198, 18.891], [3.816, 4.761, 22.796], [3.283, 8.221, 19.187], [6.474, 4.963, 17.447], [6.328, 1.199, 18.071], [9.414, 6.068, 15.135], [3.714, 8.093, 14.232], [5.409, 8.95, 14.944], [3.765, 1.313, 19.046], [1.448, 1.26, 23.693], [6.755, 9.735, 17.681], [8.373, 6.422, 19.291], [3.149, 6.353, 17.11], [3.313, 3.044, 20.982], [2.487, 3.006, 22.844], [1.447, 8.254, 23.691], [6.122, 8.023, 18.49], [2.301, 10.159, 19.047], [1.259, 4.58, 19.554], [5.851, 2.856, 15.698], [5.756, 3.02, 20.322], [10.226, 6.435, 12.515], [10.202, 9.821, 11.451], [4.952, 3.1, 13.978], [3.621, 8.163, 11.857], [4.464, 0.283, 14.542], [2.53, 3.689, 11.067], [6.208, 9.579, 13.028], [10.231, 4.788, 13.778], [4.169, 1.318, 16.683], [10.378, 4.189, 17.26], [0.374, 6.74, 18.586], [3.147, 2.351, 13.876], [7.007, 5.452, 15.054], [9.679, 1.214, 18.502], [0.199, 3.626, 12.24], [6.648, 10.088, 10.388], [0.473, 9.463, 18.928], [8.373, 1.612, 13.12]]}, "run_times": ["melt and quench of 2 cells with the learned potential PET-MAD, 64 runs (162 atoms): 2,131 to 4,715 s each on 4 vCPUs (AMD EPYC, Intel Xeon).", "r²SCAN relaxation, 127 runs (162 atoms): 116 to 2,075 s each on 16 vCPUs (AMD EPYC, Intel Xeon).", "HSE06 single point, 3 runs (162 atoms): 518 to 958 s each on 16 vCPUs (AMD EPYC)."]}